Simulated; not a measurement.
{"formula": "SnNb2O6", "space_group": "R3m", "property": "band gap under pressure", "method": {"name": "r²SCAN, from cells of slightly less and more volume with the shape and atoms relaxed, at 0 K", "program": "dft", "known_error": "In our tests of r²SCAN on nine mostly stiff crystals without moments, the gap's dE/d ln V was on average 1.0 eV from the measured one and its dE/dP 7 meV per GPa, though a soft crystal's error per GPa can be many times that."}, "notes": ["The slopes leave out spin–orbit coupling, which can change them.", "The remaining notes are on the crystal's structure and ground state.", "The gap in r²SCAN is typically 20 to 30% too narrow, by our tests."], "caution": "Some of these results are doubtful; see the notes after them.", "values": {"gap_slope_with_pressure_meV_per_GPa": -54.7, "gap_slope_with_log_volume_eV": 3.37, "least_direct_gap_slope_with_log_volume_eV": 3.17, "hydrostatic_bulk_modulus_GPa": 61.6}, "structure": {"cell": {"a": 10.583, "c": 11.589}, "sites": [["Sn", "3a", 0, 0, 0], ["Sn", "3a", 0, 0, 0.2716], ["Sn", "3a", 0, 0, 0.6116], ["Nb", "18c", 0.0169, 0.3383, 0.1366], ["O", "9b", 0.0892, 0.9108, 0.1287], ["O", "9b", 0.1554, 0.8446, 0.789], ["O", "9b", 0.1799, 0.8201, 0.5136], ["O", "9b", 0.2339, 0.7661, 0.1764], ["O", "18c", 0.0499, 0.381, 0.9837]], "relaxed_in": "r²SCAN", "starting_structure": "a guess, made by putting other elements into another crystal's structure, and relaxing or resizing it with learned potentials"}, "ground_state": {"method": "r²SCAN", "program": "dft", "energy_above_hull_meV_per_atom": 30, "band_gap_eV": 2.44, "band_gap_with_spin_orbit_eV": 2.42, "magnetic_order": "none"}, "notes_on_the_results": {"notes": ["With 2% less and more volume (steps of 0.02 in ln V), and the shape and atoms relaxed, the pressure changes by +1.29 and −1.18 GPa, which is a bulk modulus of 61.6 GPa. Each 1% of volume changes a by 0.25% and c by 0.51%.", "The r²SCAN gap changes by −73 meV when squeezed and by +62 meV when stretched, so dE/d ln V is 3.37 eV and dE/dP is −54.7 meV per GPa.", "The least direct gap changes by −67 meV when squeezed and by +60 meV when stretched, so its dE/d ln V is 3.17 eV and its dE/dP is −51.4 meV per GPa.", "A small strain leads to a lower energy, so the structure may be unstable, and these results are for it with its symmetry kept.", "The remaining notes are on the crystal's structure and ground state.", "The crystal lies 30 meV per atom above another structure of this formula, a measured one (COD 9004194) in space group C2/c."]}, "run_times": {"this_property": ["r²SCAN relaxation in a fixed cell, 5 runs (27 atoms, 5×5×5 k-mesh): from 31 s (4 steps) to 76 s (7 steps) on 16 vCPUs (AMD EPYC), summing to 3.9 min.", "r²SCAN single point with band energies, 3 runs (27 atoms, 32 k-points, bands at 29 k-points): 14 to 16 s each on 16 vCPUs (AMD EPYC), summing to 45 s.", "Together these used 74 vCPU-minutes."]}}